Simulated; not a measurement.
{"formula": "PdAuZn6", "space_group": "P4/mmm", "property": "orbital make-up of the electronic states", "method": {"name": "r²SCAN, with Löwdin's projections of the states", "program": "our DFT code", "known_error": "In our tests on 61 crystals, our DFT code and VASP agreed within 0.05 eV on a centre and 1 point on a share nine times in ten, but another choice of orbitals often changes a share by 10 to 60% of itself, and typically moves a centre by 0.1 eV, or by 0.3 for an early metal's d and 0.7 for a metal's p."}, "notes": ["Our DFT code projects the states on free atoms' orbitals, made orthogonal by Löwdin's method, and our own script averages over energy, so counts and shares are approximate.", "A shell's centre is the mean energy of the middle 80% of its filled states, over all its element's atoms, and its marks are the means around their 10% and 90% points. Its count includes its share of the bonds, so a formally empty shell has one too.", "In our tests against measurement (in arXiv:1505.05245 and arXiv:2007.11150), r²SCAN put the d states of Zn and Cd 1.6 to 3.2 eV too high.", "Energies are from the Fermi level, and states are counted down to −12 eV, or −17 for Zn 3d. A shell may have gaps between its marks, so its centre is a mean and needn't be a level. Weight in a distant band can pull a mark far out, and the centre too.", "Densities of states are of both spins, and are converged to about 5%, except beside narrow peaks and in dips. Those at the Fermi level are averaged over about 0.1 eV, so beside a steep edge they take in its tail.", "These states are calculated without spin–orbit coupling, which would split Au 5d."], "caution": "Some of these results are doubtful; see the notes after them.", "values": {"filled_shells": {"Pd 4d": {"electrons_per_atom": 9.6, "centre_eV": -3.62, "lower_mark_eV": -5.6, "upper_mark_eV": -2.2}, "Au 5d": {"electrons_per_atom": 9.8, "centre_eV": -5.52, "lower_mark_eV": -7.7, "upper_mark_eV": -4.2}, "Zn 3d": {"electrons_per_atom": 10.0, "centre_eV": -7.91, "lower_mark_eV": -8.5, "upper_mark_eV": -7.2}}, "states_at_the_fermi_level_per_eV_per_atom": 0.22, "mean_states_per_eV_per_atom_in_ranges_from_the_fermi_level": {"−1.5 to 0 eV": 0.29, "−0.3 to 0 eV": 0.25, "0 to 0.3 eV": 0.19, "0 to 1.5 eV": 0.24}, "shares_at_the_fermi_level_percent": {"Pd 4d": 6, "Au 5d": 3, "Zn 3d": 2, "the rest": 89}, "states_at_the_fermi_level_per_eV_per_atom_of_its_element": {"Pd 4d": 0.11, "Au 5d": 0.048, "Zn 3d": 0.005}}, "structure": {"cell": {"a": 3.844, "c": 7.755}, "sites": [["Pd", "1a", 0, 0, 0], ["Au", "1b", 0, 0, 0.5], ["Zn", "1c", 0.5, 0.5, 0], ["Zn", "1d", 0.5, 0.5, 0.5], ["Zn", "4i", 0, 0.5, 0.2441]], "relaxed_in": "r²SCAN", "starting_structure": "a calculated one from the Alexandria database"}, "ground_state": {"method": "r²SCAN", "program": "our DFT code", "energy_above_hull_meV_per_atom": 31, "magnetic_order": "none"}, "notes_on_the_results": {"notes": ["Within 1.5 eV of the Fermi level the density of states, per eV and atom and averaged over about 0.1 eV, is highest (0.35) at the lower end of that range. Within 1.5 eV of the Fermi level it is lowest (0.18) at +0.30 eV.", "The rest of the states lies in shells that aren't named, such as most elements' outer s, or in no orbital, as between the atoms. At the Fermi level it is so large that the named shells are a poor description. Most metals' empty p shells aren't projected on, so their neighbours' counts and shares take in part of that weight."]}, "run_times": {"this_property": ["Our DFT code, r²SCAN single point with density of states (8 atoms, 405 k-points, 2,601-point k-mesh for the density of states): 11 s on 16 vCPUs (AMD EPYC)."]}}